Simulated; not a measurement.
{"film": "borosilicate glass with four B to 15 Si", "guest": "Ag", "method": "Plane-wave PAW DFT in our DFT code, at Γ, in fixed periodic cells with one added atom of the guest. Many starts were proposed by a learned potential, and r²SCAN found every structure here, with a cutoff of 330 eV, coarse grids and a held total spin. Energies are single points at those structures, with a free spin and the program's search for lower electronic states, in r²SCAN, r²SCAN+rVV10 and PBEsol at 570 eV, and in HSE06 and DD-PBE0 at 510 eV. (The cutoffs are smooth, and the program's warnings quote their upper ends, 10% higher.) Another method may prefer another site, spin or path than r²SCAN's. DD-PBE0 is PBE0 with 1/ε∞ of exact exchange, here 0.47. A full shell with a wide gap was tested for a magnetic state only in r²SCAN. There is no spin–orbit coupling, and no thermal or zero-point term. A cell's highest filled and lowest empty Kohn–Sham levels are given where they lie at the guest, shifted for its images, which can put them outside the gap.", "cells": "The film is modelled by 5 periodic cells, with no surface, which were chosen from 12 for a low energy and a wide gap. Each was built from chosen groups, with no dangling bond, by Wooten, Winer and Weaire's bond switching on our own rough springs, at a chosen 2.12 g/cm³, so its chemistry is assumed, and a deposited film has more defects. The learned potential PET-MAD-S 1.6 then relaxed each, with or without a brief anneal, and kept whichever of 40 or more local disturbances lowered it, and r²SCAN+rVV10 relaxed it to zero stress. This record uses 2 of them.", "check_against_measurements": "We found no measured energy of solution or charge level to check these against. Ten ions' bonds in silica, two silicate glasses and As₂Se₃ were a mean of 3.7% from those in X-ray absorption, and mostly too long, which missed our mark of 3%. The measured ions have compensating charges nearby, which these lack, and six are in a glass of another composition.", "known_errors": "Cells scatter by a median 0.14 eV, and in 10 trials another seed's first search moved the stablest energy by a mean of 0.15 eV (each about 6% of a typical one), and at worst by 0.65 eV. In cells four times as large, 9 energies at charge +1 moved by a mean of 0.02 eV (about 1%), 16 at +2 by 0.10 eV (2%), and 10 at higher charges by 0.25 eV (5%), and at worst by 0.53 eV. About a tenth of charged sites have a potential that is centred away from the guest, and can be further off. VASP's r²SCAN, at the same structures, differed from 21 energies of solution by a mean of 0.04 eV (1.5%). A search twice as hard found a site over 0.1 eV lower for 16 of 81 charges, and ended that much higher for 3. Real films have rarer and deeper sites, and other defects, than a few small cells do, and their density may differ.", "film_alone": {"atoms_in_a_cell": {"Si": 30, "B": 8, "O": 72}, "density_g_per_cm3": 2.11, "r²SCAN_permittivity_at_Γ_as_a_median_of_three_cells": {"static": 3.62, "optical": 2.11}, "gap_at_Γ_eV": {"r²SCAN": 6.36, "r²SCAN+rVV10": 6.22, "PBEsol": 5.68, "HSE06": 7.48, "DD-PBE0": 10.54}}, "definitions": "An energy of solution is that of moving one atom from its own crystal (fcc Ag, relaxed in each semilocal method on a dense mesh), or from the vacuum, to the lowest site found in a cell. Any electrons go to or from the middle of that method's gap. A real contact sets another Fermi level, and each eV higher adds the charge × 1 eV, so a negative energy needn't mean that the metal dissolves. A charge is the whole cell's, and needn't be the guest's oxidation state. Its images are corrected by Kumagai and Oba's scheme. Charges from −1 to +2 were tried. A learned potential relaxed over 100 starts in a cell, in its voids and its bonds, and at each charge r²SCAN relaxed the lowest few and some others. The guest replaces no atom, so a slow reaction with the film could end lower. A charge has values only if r²SCAN leaves no loose electron, hole or spin in the film in at least half of the cells, though the film's own bonds may take up or give a pair of electrons. A level under 0 or over the gap lies in a band. Two of the film's atoms count as bonded up to 0.33 Å over their covalent radii's sum, unless both are Si, Ge, B or P and they share two or more N, O or C neighbours. A bond is listed as broken or made only if their distance also changes by over 0.5 Å, and a metal's contacts with metals, Si or Ge aren't listed.", "stablest_charge_at_mid-gap": {"r²SCAN": "+1", "r²SCAN+rVV10": "+1", "PBEsol": "+1", "HSE06": "+1", "DD-PBE0": "+1"}, "its_mean_energy_of_solution_eV": {"from_its_crystal": {"r²SCAN": 1.85, "r²SCAN+rVV10": 1.79, "PBEsol": 2.24}, "from_the_free_atom": {"r²SCAN": -1.02, "r²SCAN+rVV10": -1.38, "PBEsol": -0.85, "HSE06": -0.91, "DD-PBE0": -1.44}}, "references'_moments_μB": {"the_free_atom": 1.0}, "mean_charge_levels_over_the_valence_edge_eV": {"r²SCAN": {"+1/0": 3.94, "0/−1": 4.97}, "r²SCAN+rVV10": {"+1/0": 3.96, "0/−1": 4.91}, "PBEsol": {"+1/0": 3.54, "0/−1": 4.17}, "HSE06": {"+1/0": 4.71, "0/−1": 6.22}, "DD-PBE0": {"+1/0": 6.81, "0/−1": 8.55}}, "methods_agree_on": {"the_stablest_charge": true, "the_sign_from_its_crystal": true, "the_sign_from_the_free_atom": true}, "by_charge": {"−1": {"mean_from_its_crystal_eV": {"r²SCAN": 4.41, "r²SCAN+rVV10": 4.43, "PBEsol": 4.27}, "mean_from_the_free_atom_eV": {"r²SCAN": 1.53, "r²SCAN+rVV10": 1.26, "PBEsol": 1.18, "HSE06": 2.53, "DD-PBE0": 3.38}, "r²SCAN_lowest_sites": {"cell 1": {"from_its_crystal_eV": 4.48, "charge_correction_in_that_eV": 0.46, "film's_bonds_changed": "none", "neighbours_Å": "B 2.26, B 2.43", "guest's_Bader_charge_e": -0.21, "cell's_moment_μB": 0, "highest_filled_level": {"over_the_film's_valence_edge_eV": 4.88, "share_on_the_guest": 0.46}, "atoms_within_3.6_Å_of_the_guest_xyz": "B -1.75 -1.42 0.16; B -0.09 2.35 0.60; O 1.23 2.30 0.10; O -1.17 -2.76 0.17; O -2.44 -1.10 1.37; O -2.62 -1.22 -0.96; O -1.07 2.87 -0.24; O -0.25 2.46 1.98; O 0.76 -2.61 -1.74; O 2.57 -1.19 1.63; Si 0.24 -3.28 -0.34; O 1.42 -3.04 0.74"}, "cell 2": {"from_its_crystal_eV": 4.34, "charge_correction_in_that_eV": 0.48, "film's_bonds_changed": "none", "neighbours_Å": "B 2.23", "guest's_Bader_charge_e": -0.27, "cell's_moment_μB": 0, "highest_filled_level": {"over_the_film's_valence_edge_eV": 5.12, "share_on_the_guest": 0.53}, "atoms_within_3.6_Å_of_the_guest_xyz": "B -1.01 -1.84 0.75; O 0.32 1.52 -2.34; O -2.32 -1.39 1.12; O -1.07 -2.80 -0.36; O -0.33 -2.47 1.86; O 2.28 -1.63 1.60; O 3.37 0.44 0.21; O -1.92 0.25 -2.88; Si 3.09 -0.23 1.67; Si 1.08 -2.24 2.54; Si -0.50 0.72 -3.48"}}}, "0": {"mean_from_its_crystal_eV": {"r²SCAN": 2.62, "r²SCAN+rVV10": 2.64, "PBEsol": 2.94}, "mean_from_the_free_atom_eV": {"r²SCAN": -0.25, "r²SCAN+rVV10": -0.53, "PBEsol": -0.15, "HSE06": 0.05, "DD-PBE0": 0.1}, "r²SCAN_lowest_sites": {"cell 1": {"from_its_crystal_eV": 2.61, "film's_bonds_changed": "none", "neighbours_Å": "none (the nearest is O at 3.48)", "guest's_Bader_charge_e": 0.09, "cell's_moment_μB": 1.0, "guest's_Hirshfeld_moment_μB": 0.75, "highest_filled_level": {"over_the_film's_valence_edge_eV": 3.61, "share_on_the_guest": 0.75}, "lowest_empty_level": {"over_the_film's_valence_edge_eV": 4.71, "share_on_the_guest": 0.69}, "atoms_within_3.6_Å_of_the_guest_xyz": "O -0.16 -2.07 -2.80; O -3.00 1.84 0.11; O -0.77 -3.50 -0.03; O -3.42 -0.53 -0.94"}, "cell 2": {"from_its_crystal_eV": 2.62, "film's_bonds_changed": "none", "neighbours_Å": "none (the nearest is O at 3.05)", "guest's_Bader_charge_e": 0.09, "cell's_moment_μB": 1.0, "guest's_Hirshfeld_moment_μB": 0.73, "highest_filled_level": {"over_the_film's_valence_edge_eV": 3.52, "share_on_the_guest": 0.73}, "lowest_empty_level": {"over_the_film's_valence_edge_eV": 4.6, "share_on_the_guest": 0.67}, "atoms_within_3.6_Å_of_the_guest_xyz": "O 0.64 0.46 -2.94; O 2.15 2.03 -1.38; O -1.99 -2.59 0.41; O 2.65 -0.24 2.02; B -0.81 -3.24 0.18"}}}, "+1": {"mean_from_its_crystal_eV": {"r²SCAN": 1.85, "r²SCAN+rVV10": 1.79, "PBEsol": 2.24}, "mean_from_the_free_atom_eV": {"r²SCAN": -1.02, "r²SCAN+rVV10": -1.38, "PBEsol": -0.85, "HSE06": -0.91, "DD-PBE0": -1.44}, "r²SCAN_lowest_sites": {"cell 1": {"from_its_crystal_eV": 1.95, "charge_correction_in_that_eV": 0.41, "film's_bonds_changed": "none", "neighbours_Å": "O 2.42, O 2.43, O 2.46", "guest's_Bader_charge_e": 0.75, "cell's_moment_μB": 0, "lowest_empty_level": {"over_the_film's_valence_edge_eV": 3.98, "share_on_the_guest": 0.46}, "atoms_within_3.6_Å_of_the_guest_xyz": "O 0.44 -2.34 0.41; O 1.61 1.54 -0.96; O -2.03 -0.05 1.39; O -0.40 0.06 -2.79; O 0.76 -2.08 -1.88; O -1.49 2.41 0.90; B 2.78 1.31 -0.21; B 0.98 -2.84 -0.77; O 2.65 1.26 1.15; Si -2.73 1.41 1.08; O -0.49 2.55 -2.20; Si -0.26 -1.54 -3.02; Si 0.89 2.94 -1.47; O -1.12 -2.21 2.49; Si 0.04 -3.10 1.82"}, "cell 2": {"from_its_crystal_eV": 1.76, "charge_correction_in_that_eV": 0.42, "film's_bonds_changed": "none", "neighbours_Å": "O 2.48, O 2.55, O 2.62", "guest's_Bader_charge_e": 0.8, "cell's_moment_μB": 0, "highest_filled_level": {"over_the_film's_valence_edge_eV": -0.85, "share_on_the_guest": 0.55}, "lowest_empty_level": {"over_the_film's_valence_edge_eV": 4.0, "share_on_the_guest": 0.53}, "atoms_within_3.6_Å_of_the_guest_xyz": "O -2.11 0.29 1.27; O 0.31 -1.02 2.31; O 1.87 1.65 0.79; O -2.52 0.26 -1.01; O 0.08 -2.73 0.44; O 1.38 1.92 -1.80; B -2.99 0.50 0.24; Si 0.70 -2.57 1.93; Si 2.01 2.67 -0.50; O 0.88 -1.54 -2.92; B 0.87 -0.31 3.37; O 1.10 1.01 3.21; B -2.42 0.35 2.64"}}}}, "charges_with_no_value": {"+2": "In r²SCAN a hole lies in the film, or in a new bond between its anions, in most or all of the cells."}, "run_times": ["the guest's starting places, by geometry alone, 2 runs: 8 to 11 s each on 4 vCPUs (AMD EPYC 9755).", "relaxations with a learned potential, and not DFT, 16 runs (111 atoms): 3 to 25 s each on one shared H100.", "relaxations at each charge, in r²SCAN at the searches' cutoff, in our DFT code, 2 runs (111 atoms): 119 to 148 s each on one H100.", "single points in r²SCAN, then r²SCAN+rVV10, then PBEsol, with the search for lower states, in our DFT code, 8 runs (110 to 111 atoms): 58 to 227 s each on 8 vCPUs (AMD EPYC, AMD EPYC 9755).", "single points in HSE06, then DD-PBE0, with the search for lower states, in our DFT code, 2 runs (110 atoms): 16 to 19 s each on one H200.", "single points in HSE06, then DD-PBE0, with the search for lower states, in our DFT code, 6 runs (111 atoms): 15 to 29 s each on one H100.", "relaxations of the film with the guest taken out, in r²SCAN at the searches' cutoff, in our DFT code, 2 runs (110 atoms): 205 to 228 s each on 4 vCPUs (AMD EPYC 9755).", "single points in r²SCAN, with the search for lower states, in our DFT code (110 atoms): 52 s on 8 vCPUs (AMD EPYC 9755).", "the free atom in r²SCAN, in our DFT code (1 atoms): 19 s on 8 vCPUs (AMD EPYC).", "the free atom in r²SCAN+rVV10, in our DFT code (1 atoms): 20 s on 8 vCPUs (AMD EPYC).", "the free atom in PBEsol, in our DFT code (1 atoms): 10 s on 8 vCPUs (AMD EPYC).", "the free atom in HSE06, in our DFT code (1 atoms): 25 s on 8 vCPUs (AMD EPYC).", "the free atom in DD-PBE0, in our DFT code (1 atoms): 43 s on 8 vCPUs (AMD EPYC).", "the guest's own crystal, relaxed in r²SCAN, in our DFT code (1 atoms): 9 s on 8 vCPUs (AMD EPYC).", "the guest's own crystal, relaxed in r²SCAN+rVV10, in our DFT code (1 atoms): 10 s on 8 vCPUs (AMD EPYC).", "the guest's own crystal, relaxed in PBEsol, in our DFT code (1 atoms): 7 s on 8 vCPUs (AMD EPYC)."]}